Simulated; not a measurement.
{"material": "amorphous In₆₉Ga₃₁ oxide", "family": "amorphous oxide semiconductors", "design": {"base": "In", "second": "Ga", "second_percent": 31, "third": null, "third_percent": 0, "fourth": null, "fourth_percent": 0}, "nominal_atomic_percent": {"Ga": 12.4, "In": 27.6, "O": 60.0}, "method": "One cell of this glass, which learned potentials quenched from the melt and DFT then relaxed. One cell's values scatter about the glass's. Springs kept the hot anions from pairing. So fast a quench leaves more disorder than a real glass has, and the composition may really crystallise or unmix. VASP then calculated the cells in r²SCAN+rVV10 at one k-point, without spin. A cell counts as relaxed if no force is over 0.15 eV/Å. A learned potential proposes how the ions follow a strain or a field, and directions in which it slides are pinned. That can leave one cell's modulus a fifth too high. The moduli are Voigt's averages, an upper bound. Neighbours are counted within 1.32 times the cation's usual distance to its three nearest anions, and their means are over the cations. The mean bond length averages each kind of bond's median. The formation energy is from the elements' crystals and molecules, whose runs had their own cutoff and k-meshes, with no correction. The electrons' responses are plain r²SCAN's. The spectrum is of independent electrons on a finer mesh, with the empty bands raised by HSE06's shift. Tauc's line is fitted where α is 30,000 to 200,000 per cm, and no gap is given where it ends well below the cells' lowest transitions. The index is at 633 nm, from ε∞ in a finite field, with that spectrum's dispersion.", "check_against_measurements": {"summary": "Against measurements on dense films and bulk glasses of oxides and oxynitrides, this method's mean error, and its root-mean-square error in a change, were: density 1% low and 5% (45 cases); Young's modulus 18% low and 21% (29 cases); index 1% high and 3% (34 cases); dielectric constant κ 3% low and 37% (76 cases); Tauc gap 13% low and 23% (31 cases, and 1 with no value). Over amorphous materials of all sorts, they were 1% high and 2% for 50 bond lengths, and 1% high and 13% for 53 coordination numbers. No formation energy or thermal conductivity was compared.", "properties": {"density": {"bar": "met", "least_change_taken_as_resolved": "12%"}, "Young's modulus": {"bar": "missed, with an error in a change of 21% (23% among films), against a bar of 11% and 64% for predicting no change", "least_change_taken_as_resolved": "26%"}, "refractive index": {"bar": "missed, with an error in a change of 4.1% among films, against a bar of 3.5% and 19% for predicting no change", "least_change_taken_as_resolved": "7%"}, "dielectric constant κ": {"bar": "missed, with an error in a change of 37% (45% among films), against a bar of 15% and 90% for predicting no change", "least_change_taken_as_resolved": "57%"}, "mean bond length": {"bar": "missed, with an error in a change of 2.7% among films, against a bar of 2% and 22% for predicting no change", "least_change_taken_as_resolved": "4%"}, "mean coordination number": {"bar": "missed, with an error in a change of 13% (15% among films), against a bar of 10% and 69% for predicting no change", "least_change_taken_as_resolved": "17%"}}}, "atoms_in_the_cell": {"Ga": 12, "In": 28, "O": 60}, "density_g_per_cm3": 6.27, "youngs_modulus_gpa": 104.749, "mean_coordination": 5.2, "mean_bond_length_angstrom": 2.098, "formation_energy_ev_per_atom": -1.832, "bulk_modulus_gpa": 103.601, "shear_modulus_gpa": 39.335, "failures": [], "structure_from_the_learned_potential": {"cubic_cell_side_angstrom": 11.015, "positions_angstrom": {"Ga": [[5.293, 2.696, 0.983], [6.1, 5.149, 9.654], [3.963, 7.759, 2.572], [6.014, 2.77, 6.904], [8.355, 4.558, 5.665], [4.155, 8.783, 5.625], [1.506, 8.277, 7.539], [1.416, 9.815, 2.519], [1.013, 10.777, 5.816], [3.437, 8.742, 10.678], [4.18, 0.983, 5.636], [9.741, 9.757, 0.163]], "In": [[8.171, 0.864, 6.537], [10.059, 10.01, 8.08], [3.406, 10.617, 8.502], [5.988, 5.285, 3.697], [10.581, 2.427, 5.422], [2.604, 1.234, 0.143], [3.052, 6.269, 9.073], [0.28, 4.693, 3.291], [2.509, 2.002, 3.364], [0.097, 5.141, 7.313], [0.836, 7.177, 1.078], [6.459, 9.014, 8.148], [3.339, 4.903, 0.958], [7.96, 4.223, 1.08], [5.585, 6.038, 6.847], [6.68, 1.884, 3.897], [8.444, 3.366, 8.866], [2.755, 4.941, 5.476], [4.836, 10.654, 2.348], [8.77, 7.35, 2.446], [0.685, 7.781, 4.628], [6.916, 0.676, 10.132], [9.043, 7.113, 9.894], [0.345, 4.197, 10.806], [2.722, 3.192, 8.11], [8.656, 10.437, 3.461], [10.357, 1.786, 1.698], [8.629, 7.671, 6.209]], "O": [[2.569, 10.312, 10.456], [10.452, 6.142, 10.981], [8.162, 9.848, 7.01], [10.411, 3.955, 8.985], [2.45, 8.117, 5.897], [5.58, 8.098, 6.54], [2.262, 0.989, 5.302], [9.444, 11.009, 1.625], [1.191, 3.466, 6.639], [1.14, 6.641, 8.272], [7.512, 5.787, 2.355], [3.547, 5.066, 7.409], [4.538, 9.003, 3.837], [0.313, 9.228, 1.178], [2.116, 8.05, 2.775], [3.177, 8.431, 8.753], [7.716, 2.576, 10.778], [7.283, 6.156, 5.339], [10.689, 8.397, 6.525], [6.782, 0.036, 2.877], [6.371, 3.333, 2.363], [7.855, 5.254, 10.201], [3.452, 2.773, 1.417], [0.726, 2.093, 0.214], [9.664, 4.072, 4.431], [1.355, 10.158, 7.578], [2.326, 4.01, 3.738], [6.661, 3.66, 5.184], [8.881, 2.956, 6.745], [5.487, 10.284, 9.333], [2.58, 0.17, 2.158], [6.454, 4.331, 7.935], [8.709, 8.53, 4.163], [2.365, 4.398, 9.926], [5.308, 0.933, 0.564], [4.149, 10.41, 6.554], [7.847, 7.522, 8.263], [5.169, 4.235, 10.942], [3.231, 1.567, 9.181], [10.444, 0.563, 6.52], [4.502, 6.046, 2.29], [10.699, 6.788, 2.952], [6.191, 1.132, 5.843], [8.568, 8.345, 0.651], [0.858, 5.81, 5.257], [5.196, 6.573, 9.027], [8.83, 10.819, 9.832], [10.456, 8.758, 9.646], [0.559, 9.899, 4.192], [0.383, 2.078, 3.47], [2.768, 7.035, 0.081], [4.498, 8.908, 1.17], [8.72, 1.228, 4.476], [9.244, 5.713, 6.86], [4.501, 1.316, 3.796], [4.19, 2.573, 6.64], [1.359, 5.103, 1.487], [9.927, 3.792, 1.532], [4.53, 5.912, 5.033], [7.081, 1.743, 8.236]]}}, "structure_relaxed_by_dft": {"cubic_cell_side_angstrom": 10.99, "positions_angstrom": {"Ga": [[5.298, 2.683, 0.981], [6.084, 5.167, 9.644], [3.955, 7.73, 2.555], [5.989, 2.766, 6.894], [8.328, 4.562, 5.662], [4.145, 8.747, 5.604], [1.483, 8.256, 7.519], [1.406, 9.801, 2.502], [1.005, 10.736, 5.791], [3.469, 8.72, 10.64], [4.176, 0.968, 5.613], [9.717, 9.734, 0.156]], "In": [[8.152, 0.864, 6.54], [10.045, 10.008, 8.067], [3.375, 10.597, 8.481], [5.963, 5.268, 3.691], [10.551, 2.426, 5.405], [2.603, 1.223, 0.149], [3.038, 6.25, 9.061], [0.29, 4.669, 3.279], [2.517, 2.005, 3.346], [0.091, 5.118, 7.29], [0.831, 7.154, 1.068], [6.425, 8.999, 8.145], [3.327, 4.879, 0.961], [7.938, 4.219, 1.089], [5.577, 6.032, 6.834], [6.682, 1.873, 3.892], [8.414, 3.375, 8.852], [2.757, 4.938, 5.462], [4.86, 10.617, 2.349], [8.73, 7.342, 2.442], [0.652, 7.759, 4.601], [6.903, 0.672, 10.118], [9.026, 7.086, 9.852], [0.338, 4.173, 10.778], [2.713, 3.182, 8.091], [8.697, 10.409, 3.487], [10.313, 1.785, 1.694], [8.594, 7.666, 6.209]], "O": [[2.558, 10.278, 10.44], [10.443, 6.119, 10.924], [8.143, 9.821, 7.005], [10.391, 3.913, 8.956], [2.411, 8.134, 5.858], [5.584, 8.084, 6.523], [2.258, 0.967, 5.26], [9.415, 10.979, 1.62], [1.193, 3.443, 6.612], [1.138, 6.609, 8.249], [7.472, 5.786, 2.345], [3.551, 5.057, 7.395], [4.531, 8.983, 3.819], [0.308, 9.203, 1.158], [2.103, 8.031, 2.769], [3.17, 8.407, 8.71], [7.714, 2.56, 10.774], [7.263, 6.156, 5.32], [10.661, 8.385, 6.508], [6.802, 0.003, 2.916], [6.363, 3.329, 2.375], [7.846, 5.239, 10.182], [3.45, 2.76, 1.41], [0.722, 2.073, 0.218], [9.64, 4.085, 4.433], [1.344, 10.154, 7.572], [2.372, 4.015, 3.715], [6.626, 3.658, 5.182], [8.848, 2.955, 6.738], [5.454, 10.26, 9.339], [2.589, 0.169, 2.155], [6.432, 4.334, 7.927], [8.704, 8.497, 4.174], [2.358, 4.373, 9.902], [5.317, 0.91, 0.577], [4.14, 10.377, 6.548], [7.797, 7.491, 8.25], [5.157, 4.222, 10.915], [3.239, 1.567, 9.167], [10.416, 0.568, 6.507], [4.5, 6.015, 2.281], [10.657, 6.765, 2.933], [6.186, 1.121, 5.832], [8.534, 8.317, 0.635], [0.854, 5.79, 5.237], [5.175, 6.594, 9.026], [8.82, 10.81, 9.8], [10.428, 8.726, 9.606], [0.493, 9.893, 4.157], [0.392, 2.14, 3.444], [2.774, 7.016, 0.089], [4.53, 8.877, 1.162], [8.727, 1.248, 4.464], [9.212, 5.711, 6.88], [4.514, 1.317, 3.773], [4.162, 2.569, 6.614], [1.354, 5.085, 1.482], [9.9, 3.791, 1.532], [4.511, 5.947, 5.016], [7.047, 1.741, 8.236]]}}, "run_times": ["melt and quench on the learned potential PET-MAD-S 1.6 (with VASP's single points, to correct its pressure), 5 runs (100 atoms): 2,424 to 3,926 s each on 16 vCPUs (AMD EPYC, Intel Xeon).", "r²SCAN+rVV10 relaxation in VASP, 6 runs (100 atoms): 2,181 to 8,886 s each on 16 vCPUs (AMD EPYC, Intel Xeon).", "r²SCAN response to a field in VASP, 4 runs (100 atoms): 1,601 to 5,539 s each on 16 vCPUs (AMD EPYC, Intel Xeon).", "r²SCAN+rVV10 force constants in VASP, 4 runs (100 atoms): 1,592 to 2,213 s each on 16 vCPUs (AMD EPYC).", "r²SCAN+rVV10 elastic constants in VASP, 6 runs (100 atoms): 2,328 to 3,658 s each on 16 vCPUs (AMD EPYC, Intel Xeon).", "HSE06 levels in VASP, 4 runs (100 atoms): 249 to 435 s each on 16 vCPUs (AMD EPYC, Intel Xeon).", "r²SCAN optical spectrum in VASP, 4 runs (100 atoms): 1,521 to 3,107 s each on 16 vCPUs (AMD EPYC, Intel Xeon).", "melt and quench on the learned potential PET-MAD-S 1.6 (100 atoms): 5,705 s on 4 vCPUs (Intel Xeon)."]}